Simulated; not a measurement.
{"formula": "Cs3WCl2F6", "space_group": "C2/m", "property": "a calculation that gave no result", "of": {"calculation": "magnetocrystalline anisotropy", "settings": {"functional": "r2SCAN", "self-consistent": false}}, "method": {"name": "magnetocrystalline anisotropy, for the crystal as relaxed in r²SCAN+U (U = 3 eV on W)", "program": "dft"}, "notes": ["The remaining notes are on the crystal's structure and ground state.", "The gap in r²SCAN+U may be too narrow, but a U on Mo or W can also open a gap in a crystal that is really a metal.", "The magnetic orders were compared without spin–orbit coupling, which is strong on W, and can change which is lowest.", "r²SCAN+U can choose the wrong magnetic order, or give one to a crystal that really has none.", "A U can give moments to a compound with one d electron that really has none, as it does the metal SrVO₃, and VO₂, whose ions really pair."], "caution": "The crystal's structure or ground state is in some doubt; see the notes after the results.", "structure": {"cell": {"a": 16.821, "b": 8.341, "c": 5.092, "beta": 90.69}, "sites": [["Cs", "2a", 0, 0, 0], ["Cs", "4f", 0.25, 0.25, 0.5], ["W", "2d", 0, 0.5, 0.5], ["Cl", "4i", 0.1956, 0, 0.9935], ["F", "4i", 0.3939, 0, 0.364], ["F", "8j", 0.035, 0.3316, 0.2772]], "relaxed_in": "r²SCAN+U (U = 3 eV on W)", "starting_structure": "a calculated one from the Alexandria database"}, "ground_state": {"method": "r²SCAN+U", "program": "dft", "energy_above_hull_meV_per_atom": 52, "magnetic_order": "ferromagnetic", "kind_of_order_is_decided_in_this_method": false}, "notes_on_the_results": {"notes": ["The anisotropy is not settled, since second variation couldn't be solved, and self-consistent runs alone aren't made for an order of so low a symmetry. The finest k-mesh has 48 points, with a smearing of 0.05 eV.", "The remaining notes are on the crystal's structure and ground state.", "The magnetic order is undecided, since the lowest states are too close to rank with confidence."]}, "run_times": {"this_calculation": ["r²SCAN single point with force-theorem magnetic anisotropy, stopped by an error (12 atoms, 36 k-points, spin-polarised): 25 s on 16 vCPUs (Intel Xeon).", "r²SCAN single point, 2 runs (12 atoms, spin-polarised): 76 s (48 k-points) and 78 s (36 k-points) on 4 vCPUs (Intel Xeon).", "pymatgen, Ewald sums of magnetic dipoles: 1 s on 4 vCPUs (AMD EPYC).", "Together these used 17 vCPU-minutes."]}}